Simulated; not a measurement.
{"formula": "Sr2Rh2P", "space_group": "C2/c", "property": "Bader charges", "method": {"name": "r²SCAN, with Bader's analysis of the density", "program": "our DFT code", "known_error": "In our tests on over 100 crystals, our DFT code's and VASP's mean charges of an element differed by 0.01 e in the median, and by about 0.3 e at most, in perchlorates, where our DFT code's match a calculation with all the electrons."}, "notes": ["A Bader charge is not an oxidation state: in a salt it's usually smaller, and in an alloy it also counts how the atoms share the space.", "Our own script averages the atoms' charges, and gives any maximum of the density on a bond between two like atoms of a non-metal or metalloid to those atoms.", "Electrons between the atoms, as in an electride, count as an atom's unless the density has a maximum there."], "structure": {"cell": {"a": 10.005, "b": 6.044, "c": 7.434, "beta": 101.54}, "sites": [["Sr", "8f", 0.1515, 0.1255, 0.1455], ["Rh", "8f", 0.1151, 0.3716, 0.5084], ["P", "4e", 0, 0.5759, 0.25]], "relaxed_in": "r²SCAN", "starting_structure": "a calculated one from the Alexandria database"}, "values": {"mean_charges_e": {"Sr": 1.29, "Rh": -0.98, "P": -0.61}, "mean_basin_volumes_Å3": {"Sr": 19.4, "Rh": 24.8, "P": 21.7}}, "ground_state": {"method": "r²SCAN", "program": "our DFT code", "energy_above_hull_meV_per_atom": 36, "magnetic_order": "none"}, "run_times": {"this_property": ["Our DFT code, r²SCAN single point with Bader charges (10 atoms, 480 k-points): 15 s on 16 vCPUs (AMD EPYC)."]}}